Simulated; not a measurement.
{"formula": "ZnGaAlSe4", "space_group": "I-4", "property": "relaxed structure and formation energy", "method": {"name": "r²SCAN", "program": "dft", "known_error": "On compounds other than oxides and halides in our tests, it missed measured formation enthalpies by 0.06 eV per atom and volumes by 1.6% on average. Its competing phases and elements may have used any of our builds. Put on one zero, their energies agreed within 0.13 meV per atom in nine of ten, but about one magnetic run in fifty ended in another state."}, "notes": ["A learned potential took the relaxation's first steps, and DFT finished it. No distortion of lower symmetry was looked for, except any that an order of spins or orbitals brings, so the crystal may be unstable against one.", "The hull is built from a list of measured and predicted phases of these elements, in the same method. Most of those were relaxed by a learned potential and then loosely by DFT, which in a few left the potential's cell as it was.", "The gap in r²SCAN is typically 20 to 30% too narrow, by our tests."], "structure": {"cell": {"a": 5.456, "c": 11.304}, "sites": [["Zn", "2a", 0, 0, 0], ["Ga", "2c", 0, 0.5, 0.25], ["Al", "2d", 0, 0.5, 0.75], ["Se", "8g", 0.2343, 0.2373, 0.6211]], "relaxed_in": "r²SCAN", "before_relaxation": {"source": "a calculated one from the Alexandria database", "space_group": "I-4", "cell": {"a": 5.508, "c": 11.419}, "sites": [["Zn", "2a", 0, 0, 0], ["Ga", "2c", 0, 0.5, 0.25], ["Al", "2d", 0, 0.5, 0.75], ["Se", "8g", 0.2315, 0.236, 0.6205]]}}, "values": {"formation_energy_eV_per_atom": -0.872, "energy_above_hull_meV_per_atom": 10, "cohesive_energy_eV_per_atom": 3.44, "band_gap_eV": 2.06, "gap_is_direct": true, "least_direct_gap_eV": 2.06, "density_g_per_cm3": 4.72, "volume_Å3_per_atom": 24.04, "magnetic_order": "none", "dimensions_of_bonding": 3, "is_polar": false, "nearest_neighbours_Å": {"Al–Se": 2.41, "Ga–Se": 2.43, "Zn–Se": 2.46}, "neighbours": {"Zn": "4 Se at 2.46 Å [ZnSe₄ tetrahedron]", "Ga": "4 Se at 2.43 Å [GaSe₄ tetrahedron]", "Al": "4 Se at 2.41 Å [AlSe₄ tetrahedron]", "Se": "1 Al at 2.41 Å, 1 Ga at 2.43 Å and 1 Zn at 2.46 Å"}, "shortest_distances_of_other_pairs_Å": {"Ga–Al": 3.86, "Zn–Ga": 3.93, "Zn–Al": 3.93}, "lowest_mixture_of_other_formulas": [{"formula": "ZnAl2Se4", "space_group": "I-4", "share_of_atoms": 0.5, "formation_energy_eV_per_atom": -0.991, "structure_is_from": "the Materials Project"}, {"formula": "ZnGa2Se4", "space_group": "I-4", "share_of_atoms": 0.5, "formation_energy_eV_per_atom": -0.772, "structure_is_from": "the Materials Project"}], "energy_above_that_mixture_meV_per_atom": 10}, "notes_on_the_results": {"notes": ["Through its 4 Se, Zn shares corners with 4 Ga and 4 Al. Through its 4 Se, Ga shares corners with 4 Zn and 4 Al. Through its 4 Se, Al shares corners with 4 Zn and 4 Ga.", "The formation energy is relative to hcp Zn, α-Ga, fcc Al and trigonal Se.", "Another structure of this formula, one from OQMD in space group I-4 too but with its atoms arranged differently, lies 9 meV per atom below the crystal. That structure has a formation energy of −0.880 eV per atom and 24.2 Å³ per atom, and is listed with 7 atoms in its primitive cell. On its own mesh of k-points, that structure's gap is 2.5 eV in r²SCAN.", "No moments survive from a start with parallel spins.", "The band gap is direct, at Γ."]}, "run_times": {"relaxation_and_ground_state": ["The learned potential PET-MAD, first guess at the structure, which DFT may not use (7 atoms): 15 s on 4 vCPUs (AMD EPYC).", "r²SCAN single point, 2 runs (7 atoms): 11 s (75 k-points, spin-polarised) and 11 s (245 k-points) on 4 vCPUs (AMD EPYC).", "r²SCAN relaxation (7 atoms, 75 k-points, 4 steps): 12 s on 4 vCPUs (AMD EPYC).", "r²SCAN single point with band energies, 2 runs (7 atoms, 75 k-points): 10 s (bands at 19 k-points) and 19 s (bands at 80 k-points) on 4 vCPUs (AMD EPYC).", "Together these used 5.2 vCPU-minutes."]}}